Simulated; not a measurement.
{"formula": "NiPtSi", "space_group": "Pnma", "property": "plasma frequency and Fermi velocity", "method": {"name": "r²SCAN", "program": "The DFT code and BoltzTraP2 26.3.1", "known_error": "In our tests on 28 metals, its plasma frequencies missed the measured ones by 13% in the median and were mostly too high, most of all in the magnets Fe and FeSn, at 1.7 and 2.6 times the measured."}, "notes": ["BoltzTraP2 interpolated the bands from 1404 irreducible k-points. The sums over the Fermi surface are at 300 K, without spin–orbit coupling. The plasma frequency is Drude's, unscreened. All electrons are taken to have one mean free path λ, which isn't calculated. Correlations that make electrons heavier are left out."], "structure": {"cell": {"a": 7.881, "b": 3.907, "c": 5.402}, "sites": [["Ni", "4c", 0.1261, 0.25, 0.0078], ["Pt", "4c", 0.1298, 0.25, 0.5081], ["Si", "4c", 0.3803, 0.25, 0.2672]], "relaxed_in": "r²SCAN", "starting_structure": "a calculated one from the Alexandria database"}, "values": {"plasma_frequency_eV": 5.59, "rms_fermi_velocity_1e5_m_per_s": 5.48, "resistivity_times_mean_free_path_1e-16_ohm_m2": 10.1, "lowest_plasma_frequency_eV": 4.47, "highest_plasma_frequency_eV": 6.19, "resistivity_times_mean_free_path_along_best_axis_1e-16_ohm_m2": 7.59, "resistivity_times_mean_free_path_along_worst_axis_1e-16_ohm_m2": 18.9}, "ground_state": {"method": "r²SCAN", "program": "dft", "energy_above_hull_meV_per_atom": 63, "magnetic_order": "none"}, "notes_on_the_results": {"notes": ["The plasma frequency is 6.19 eV along b, 5.95 along a and 4.47 along c, with a root mean square of 5.59. On their own k-mesh, these sums have 0.55 states per eV and atom at the Fermi level.", "The resistivity times λ is 7.59 × 10⁻¹⁶ Ω m² along b, 8.96 along a and 18.9 along c, with a harmonic mean of 10.1.", "The remaining notes are on the crystal's structure and ground state.", "The crystal lies 63 meV per atom above another structure of this formula, one from OQMD in space group P4/nmm."]}, "run_times": {"this_property": ["r²SCAN single point with band energies, 8 runs (12 atoms, 280 k-points): from 8 s (bands at 90 k-points) to 24 s (bands at 320 k-points) on 16 vCPUs (AMD EPYC), summing to 1.9 min.", "BoltzTraP2, band interpolation and Boltzmann transport, 4 runs (12 atoms, 7 bands): from 11 s (90 irreducible k-points) to 22 s (1,404 irreducible k-points) on 4 vCPUs (Intel Xeon), summing to 57 s.", "Together these used 34 vCPU-minutes."]}}